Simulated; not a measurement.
{"material": "amorphous Zr₀.₉Ta₀.₁O₂.₀₅ on 4H-SiC", "family": "amorphous insulators on GaN and silicon carbide", "design": {"channel": "4H-SiC", "host": "Zr", "guest": "Ta", "share": 0.1, "nitrogen": 0}, "what": "band alignment of amorphous Zr₀.₉Ta₀.₁O₂.₀₅ on 4H-SiC(0001)", "method": "The line-up is the mean of 10 stacks in r²SCAN, and the insulator's edges are the median of 6 vibrating cells in dielectric-dependent PBE0. All were quenched with the learned potential PET-MAD. The channel's edges are HSE06's, with spin–orbit coupling. The code is our DFT code, but for the channel's lattice and spin–orbit shift and the permittivity, which are VASP's. The interfaces are abrupt, with no interlayer. A stack has a gap if r²SCAN gives it over 0.3 eV at its one k-point. The others are averaged in, and the barriers are unsound if they are the majority. The optical permittivity is from r²SCAN in VASP.", "check_against_measurements": {"summary": "Barriers for holes were compared with 18 photoemission values from three groups, mostly of simple oxides on GaN. A change of insulator within one group's values was 0.63 eV off, against 1.03 eV for predicting no change, but among the metal oxides alone it was hardly better than predicting no change. Barriers for electrons failed the same check (1.6 eV off, no better than no change), and oxynitrides, the interface's own dipole and the other properties are unchecked.", "properties": {"barrier for holes": {"bar": "missed, with an error in a change of 0.63 eV, where 0.5 was allowed and predicting no change gives 1.03", "least_change_taken_as_resolved": "0.65 eV"}}, "failed": {"barrier for electrons": "an error in a change of 1.63 eV, against a bar of 0.50 and 1.60 for predicting no change"}}, "known_limit": "Against 12 measured cases on GaN and SiC, ten of this method's conduction edges were within about 0.8 eV, as often high as low. MgO's was about 3 eV too low, and that of an oxide of Al and Ti 1.5 eV too high. So a change in the barrier for electrons between insulators was no better than predicting none.", "caveats": ["By our own rule, a cell is partly crystallised if its cations' strongest Bragg peak is over half a perfect crystal's. Glassy ones have 0.15 to 0.4 of it, and some lie between.", "The hybrid's gaps of these glasses can miss those of real films by about 2 eV either way. Silica's is 9.9 eV against a measured 8.9 (Afanas'ev and Stesmans, 2000), and MgO's barriers on GaN are 2.3 eV for holes and 0.1 for electrons, against a measured 1.2 and 2.8 (Supardan and colleagues, 2019)."], "percent_of_stacks_with_a_gap": 100.0, "channel_gap_ev": 3.137, "values": {"electron_barrier_ev": 0.214, "hole_barrier_ev": 2.094, "insulator_gap_ev": 5.445, "density_g_cm3": 5.495, "optical_permittivity": 4.392}, "standard_errors_of_sampling": {"electron_barrier_ev": 0.086, "hole_barrier_ev": 0.086, "insulator_gap_ev": 0.091, "density_g_cm3": 0.124, "optical_permittivity": 0.099}, "partly_crystallised_but_counted_with_the_rest": {"stacks": "0 of 10", "cells_of_the_glass": "0 of 6"}, "definitions": "The barrier for holes is the channel's valence edge less the insulator's, and that for electrons is the insulator's conduction edge less the channel's. By our own rule, the glass's valence edge passes over one filled level for every 20 anions, which in oxides usually puts it 0.2 to 0.7 eV under the highest, and with nitrogen can put it further. Its conduction edge passes over up to as many empty levels that are spread over fewer than ten atoms.", "run_times": ["r²SCAN and HSE06 on the channel's crystal in our DFT code (8 atoms): 8 s on 16 vCPUs (Intel Xeon).", "melt, quench and vibrations of the glass with PET-MAD, 6 runs (107 atoms): 2,308 to 2,404 s each on 4 vCPUs (AMD EPYC).", "r²SCAN relaxation of the glass in our DFT code, 6 runs (107 atoms): 113 to 614 s each on 16 vCPUs (AMD EPYC, Intel Xeon).", "levels of the glass in our DFT code, once with HSE06 and twice with dielectric-dependent PBE0, 6 runs (107 atoms): 336 to 632 s each on 16 vCPUs (AMD EPYC, Intel Xeon).", "melt and quench of the insulator on the channel with PET-MAD, 10 runs (287 atoms): 850 to 3,251 s each on 16 vCPUs (AMD EPYC, Intel Xeon).", "r²SCAN relaxation of the stack in our DFT code, 10 runs (383 atoms): 205 to 631 s each on 16 vCPUs (AMD EPYC, Intel Xeon)."]}